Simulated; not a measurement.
{"material": "amorphous Ti₅₅N₁₉Zr₁₄Y₁₂", "nominal_atomic_percent": {"N": 19.0, "Ti": 55.0, "Y": 12.0, "Zr": 14.0}, "how_its_cells_were_made": "The learned potential PET-MAD-S 1.6 cooled 6 melts of about 100 atoms (starting temperature 3300 to 3500 K) at 72 to 77 K/ps, with its pressure corrected to DFT's, to 45% of their starting temperature, and then to 300 K in a few ps. VASP, in r²SCAN at one k-point, without spin, then relaxed each glass's atoms and volume at 0 K. Springs keep nitrogen atoms from pairing while a cell is hot, so a real melt might lose that nitrogen as gas. So fast a quench leaves more disorder than a real glass has, and the composition may really crystallise or unmix.", "cell": "Number 5 of 6. One cell's values scatter about the glass's.", "atoms_in_the_cell": {"N": 18, "Ti": 54, "Y": 12, "Zr": 14}, "structure": {"method": "A learned potential's quench, relaxed in r²SCAN by VASP.", "cubic_cell_side_angstrom": 11.967, "positions_angstrom": {"N": [[7.4, 10.62, 5.71], [4.65, 11.85, 11.38], [5.56, 5.49, 6.71], [1.69, 2.29, 11.8], [3.72, 9.08, 7.26], [2.94, 0.77, 7.9], [8.05, 4.14, 5.83], [3.85, 10.67, 3.04], [8.79, 9.05, 3.47], [3.37, 4.67, 8.64], [11.83, 2.6, 5.65], [5.73, 10.13, 9.34], [6.04, 1.77, 5.23], [11.62, 0.95, 1.88], [6.8, 8.25, 7.15], [7.63, 11.0, 11.41], [7.92, 6.61, 0.43], [4.33, 7.18, 1.55]], "Ti": [[8.69, 2.94, 7.43], [0.03, 11.65, 3.49], [11.27, 11.17, 0.81], [11.49, 2.78, 7.76], [9.64, 7.68, 4.82], [9.36, 0.13, 11.37], [4.6, 0.06, 9.29], [1.05, 5.16, 1.1], [2.25, 4.81, 3.45], [9.16, 2.37, 10.0], [6.51, 2.14, 9.09], [9.68, 1.07, 2.55], [4.95, 7.4, 7.08], [9.61, 3.85, 2.66], [3.7, 1.69, 11.36], [11.56, 5.82, 3.4], [2.73, 10.79, 7.7], [8.07, 5.44, 4.18], [2.07, 10.04, 2.0], [1.49, 5.28, 8.18], [4.27, 11.8, 1.41], [3.74, 2.85, 4.9], [4.78, 9.06, 2.2], [6.5, 0.78, 11.6], [6.09, 3.56, 6.28], [5.78, 3.55, 11.5], [5.72, 10.08, 11.39], [6.58, 8.26, 9.22], [1.22, 6.75, 10.42], [2.07, 7.92, 7.65], [3.62, 5.13, 6.5], [1.53, 0.65, 1.06], [2.36, 7.27, 2.35], [3.93, 9.09, 9.36], [9.13, 10.71, 4.6], [2.84, 10.8, 11.29], [5.98, 7.29, 0.19], [3.27, 8.14, 11.9], [4.03, 6.44, 9.7], [7.26, 4.99, 1.49], [7.92, 2.49, 4.57], [5.35, 4.61, 8.73], [4.54, 0.9, 6.53], [7.45, 11.25, 9.39], [10.27, 1.28, 5.48], [8.37, 2.78, 0.53], [1.34, 3.96, 5.83], [3.89, 5.43, 0.62], [0.35, 8.23, 0.24], [3.18, 2.76, 7.91], [7.52, 0.5, 6.58], [1.55, 6.76, 5.18], [2.8, 3.0, 1.53], [8.23, 7.51, 2.29]], "Y": [[0.3, 9.93, 9.7], [1.26, 1.08, 9.69], [10.18, 5.85, 0.46], [11.13, 8.84, 2.75], [5.74, 2.6, 2.46], [3.25, 9.42, 4.94], [7.84, 6.11, 7.17], [11.85, 9.83, 6.13], [8.7, 8.78, 11.38], [7.89, 10.59, 1.79], [5.83, 11.62, 4.13], [5.02, 6.1, 3.66]], "Zr": [[11.34, 6.65, 6.92], [1.27, 1.01, 6.3], [10.78, 4.7, 9.5], [0.31, 2.53, 3.42], [2.29, 4.01, 10.54], [11.43, 2.52, 0.24], [7.73, 5.35, 10.5], [10.43, 7.53, 9.38], [10.31, 4.19, 5.46], [7.01, 8.6, 4.83], [10.1, 0.25, 8.19], [2.74, 0.56, 3.69], [5.66, 10.21, 7.13], [8.72, 9.46, 7.29]]}}, "density": {"method": "The volume that VASP's r²SCAN gave after the learned potential's quench.", "known_error": "Against 31 measured amorphous metals it was 3% high on average, and its root-mean-square error in a change was 9%.", "g_per_cm3": 5.02}, "resistivity": {"method": "Calculated by the Kubo–Greenwood formula, in r²SCAN without spin, by our plane-wave PAW DFT code, at 500 eV on a shifted 3×3×3 mesh. The formula's delta function is broadened to a half-width of 0.1 eV at 1/e of its height. The conductivity is averaged over the axes. The structure is VASP's relaxed one, with no thermal motion, so the temperature enters only by the Fermi function. Spin–orbit coupling, localisation beyond the cell, and a real sample's impurities, voids and surfaces are left out.", "known_error": "It narrowly missed our bar on 93 measured amorphous metals with under 40% of Mn, Fe and Co. It was about 10% low on average, and the root-mean-square error of the logarithm was 26% (32% among films), against 53% for one constant. By a split made afterwards, the 71 that are based on transition metals give 21% against 28%, with 83% of clearly different pairs in the right order, where our bar is 85%. All ten that measure over 300 µΩ cm came out at 0.4 to 0.7 of that. Only one of the 93 held nitrogen, and none was a boride or phosphide of an early transition metal.", "at_300_k_microohm_cm": 241.0, "at_other_broadenings_microohm_cm": {"0.05 eV": 231.0, "0.2 eV": 226.0, "0.4 eV": 212.0}, "notes_on_the_results": {"cautions": ["The ten checked alloys that were calculated at over 200 µΩ cm came out at 0.5 to 1.4 of their measured values, and mostly too low."]}}, "density_of_states": {"method": "Our sums over the same levels, in r²SCAN without spin, by our plane-wave PAW DFT code, each broadened by exp(−x²/s²) with s = 0.15 eV, and counting both spins.", "known_error": "It wasn't checked against measurements. A measured Sommerfeld coefficient is larger than the bare one, by the electrons' coupling to vibrations and spins.", "at_the_fermi_level_per_ev_and_atom": 0.94}, "run_times": ["r²SCAN ground state and Kubo–Greenwood sums in our DFT code (98 atoms): 263 s on 16 vCPUs (AMD EPYC)."]}